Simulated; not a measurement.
{"property": "capture of carriers at a defect's level", "host": "wurtzite GaN", "formula": "GaN", "space_group": "P6_3mc", "defect": "Re on a site of Ga", "symbol": "Re_Ga", "level": "(+2/+1)", "series": ["Capture at the levels of Re_Ga in wurtzite GaN", "Capture at the (+2/+1) level of Re_Ga in wurtzite GaN, alone and with a neighbouring defect", "Capture at the (+2/+1) level of defects on a site of Ga in wurtzite GaN", "Capture at the (+2/+1) level of Re on a cation's site, in several hosts"], "method": "Every value is calculated by DFT, and not measured, in our plane-wave PAW DFT code. Each is under its method's name: the screened hybrid HSE06; DD-r²SCAN, which is r²SCAN with a share of 1/ε∞ = 0.184 of unscreened exact exchange; the middle-range hybrid HISS; or plain r²SCAN, whose gap is too narrow. The cell has 156 sites, on r²SCAN's lattice, with one mean-value k-point and smooth cutoffs centred on 480 eV (HSE06 and HISS) and 510 eV (DD-r²SCAN and r²SCAN). Each charge's start came from a search of many sites, shapes and spins in r²SCAN and HSE06. HSE06 relaxed those starts. To find two states that a downhill path joins, one charge's structure is then given the other charge and relaxed. Each method relaxed both states at those spins, and followed each along the line through the minima, with closed shells kept unpolarised. Lower electronic states were searched for at both minima's structures, and not at the other points. The points take a looser SCF tolerance than the default, which moved a test's energy by under 0.2 meV. Where the carrier leaves its orbital on the defect, the difference of the two curves is extended as a straight line. Levels have Kumagai and Oba's correction (Phys. Rev. B 89, 195205), and count from that method's own band edges. The ions beyond the cell are added, as a second vibration that a point charge displaces, to the relaxation energies, Huang–Rhys factors, light, barriers and cross-sections. Cross-sections follow Alkauskas, Yan and Van de Walle (Phys. Rev. B 90, 075202), on each method's anharmonic curves. All take HSE06's electron–phonon coupling with the bands within 26 meV of the edge, uncorrected for the cell's charge, and a point charge's Sommerfeld factor at HSE06's harmonic mean mass. That analysis is by our own code. There is no spin–orbit coupling, dispersion term, vibrational entropy or narrowing of the gap by vibrations.", "lab_check": {"result": "This kind missed most of the marks that were set before it was compared with measurements. Only its levels passed. The figures are HSE06's, mostly for Si, Ge and GaN, and no gate oxide or silicon nitride was checked.", "levels": "Passed in HSE06 and DD-r²SCAN, and missed in the other two. 55 of 57 were found, and missed by 0.13 eV on average (10% of the gap), and by up to 0.67. DD-r²SCAN's missed by 0.13, HISS's by 0.18 and r²SCAN's by 0.28. Differences within a host missed by 0.14 eV, which is 90% of their mean size, though those over 0.2 eV had the right sign in 93% of pairs. The only three in oxides (Ga₂O₃ and ZnO) were all about 0.4 eV too shallow (34 to 71% of their depth). HSE06's gaps of GaN and AlN are 8% too narrow, and the other hybrids' 5 to 16% too wide. Oxides' gaps may be further off.", "relaxation_energies": "Missed. 20 were too large by 0.17 eV on average (53% of the measured mean), as an offset and not a factor, and the other hybrids' were larger still. In GaN about 0.07 eV of that comes from how the measured ones are defined. Changes within a host were good to 28%, and those over 0.1 eV had the right sign in 96% of pairs. Ten phonon energies were 37% too low, largely as they leave out the ions beyond the cell.", "light": "Missed. All 16 energies were too low, by 0.45 eV on average (17%; DD-r²SCAN's missed by 12% and HISS's by 11%) and by up to 1.3 in ZnO, though changes over 0.2 eV within a host all had the right sign. Ten widths in GaN were within 11% on average, but their order was unreliable.", "cross_sections": "Missed badly. 30 of 44 got a value. The 16 that release under three times their relaxation energy were off by a median factor of 10, and by up to 10⁵. The other 14 were off by a median factor of about 6,000, and by up to 10¹⁰ or more, nearly all too low, as were all 7 at attractive centres.", "barriers": "Missed. The cross-sections' own had a value for only 11, which missed by 0.02 eV on average, or as much as their size. Of the 16 classical barriers on the curves, 8 were under 0.1 eV, and the rest were 0.12 to 2.3 eV. So a high barrier or a small cross-section here doesn't show that the real capture is slow."}, "known_error": "A random sample, of 69 levels of 25 defects, was repeated in HSE06 in a cell about twice as large, at one k-point. In gaps over 2 eV the levels moved by 0.3% of the gap on average, the relaxation energies by 1.5% of their mean and the barriers by 5% of theirs. In narrower gaps those were 1.3%, 7% and 27%, the last mostly in a few cases. Cross-sections typically moved under twofold, but at worst by over 10⁵ (in Ge). By the later, fuller set of those repeats, about one in nine distances between the minima, and one in seven Huang–Rhys factors, moved by 10% or more. Searching 26 crossings in all coordinates changed their barriers by about 20% of their mean, and lowered 5 by over 0.1 eV. In a small cell, VASP's HSE06 repeated 172 sums of the two relaxation energies to 0.3% of their mean in the wider gaps, and to 0.5% in the narrower. In one more it ended in another electronic state, and was 55% higher. A barrier that rests on an extended curve is rough. Searching 47 defects again, with three times the random moves, found a state that was over 0.1 eV lower at 5 of their 154 stable charges (3%), all in oxides.", "definitions": "Q is the mass-weighted distance along the straight line from the higher charge's minimum (x = 0) to the lower's (x = 1). A charge's relaxation energy is its energy at the other's structure above its own minimum. Its phonon energy is from the cell's curvature along Q about that minimum, and its Huang–Rhys factor counts the phonons in its relaxation. A barrier on the curves is the least classical energy at which the two states meet, with the carrier at its band's edge. Tunnelling or a crossing off the line can make a real activation energy far lower, and a repulsive centre's field adds to it. Marcus's is (released − λ)²/4λ, for the mean relaxation energy λ, where the two are within twofold. A capture is inverted if it releases more than the final charge's relaxation energy. Light's energies are vertical ones, between the level and that band's edge. They're given where they lie in the gap and both charges keep the carrier on the defect, and don't show that it glows. A width is at half height, for a Gaussian. It takes one vibration along the line for all those in the cell, and so is narrower than they would give wherever soft and stiff ones both take part. A cross-section is for direct capture by many phonons alone, into one final structure, and is the coefficient over √(3kT/m), with the density-of-states mass. It leaves out capture through excited or hydrogen-like states, other vibrations, Auger capture and light, so a real one can be far larger. The carrier is taken to be in its band, though many oxides trap holes by themselves. A host's atom between the sites, with an empty site beside it, has sometimes just swung aside by about 1 Å, with its bonds whole. A small v is a vacancy.", "band_gap_eV": {"HSE06": 3.21, "DD-r²SCAN": 3.69, "HISS": 4.06, "r²SCAN": 2.36}, "level_above_valence_band_eV": {"HSE06": 2.03, "DD-r²SCAN": 2.31, "HISS": 2.29, "r²SCAN": 1.63}, "distance_between_the_minima_u½Å": {"HSE06": 2.05, "DD-r²SCAN": 2.06, "HISS": 1.96, "r²SCAN": 2.08}, "longest_move_of_an_atom_Å": {"HSE06": 0.12, "DD-r²SCAN": 0.12, "HISS": 0.11, "r²SCAN": 0.12}, "part_of_each_relaxation_energy_from_ions_beyond_the_cell_eV": 0.14, "states": [{"charge": 2, "net_spin_μB": 2, "structure_in_HSE06": "One Re lies on a 4-fold site of Ga, with 4 N at 1.91 to 1.94 Å.", "relaxation_energy_eV": {"HSE06": 0.58, "DD-r²SCAN": 0.6, "HISS": 0.65, "r²SCAN": 0.54}, "phonon_energy_meV": {"HSE06": 30, "DD-r²SCAN": 30, "HISS": 34, "r²SCAN": 28}, "Huang_Rhys_factor": {"HSE06": 16.0, "DD-r²SCAN": 17.0, "HISS": 17.0, "r²SCAN": 16.0}}, {"charge": 1, "net_spin_μB": 1, "structure_in_HSE06": "One Re lies on a 4-fold site of Ga, with 4 N at 1.93 to 2.04 Å.", "relaxation_energy_eV": {"HSE06": 0.54, "DD-r²SCAN": 0.56, "HISS": 0.61, "r²SCAN": 0.49}, "phonon_energy_meV": {"HSE06": 29, "DD-r²SCAN": 30, "HISS": 33, "r²SCAN": 27}, "Huang_Rhys_factor": {"HSE06": 15.0, "DD-r²SCAN": 16.0, "HISS": 16.0, "r²SCAN": 14.0}}], "electron_capture": {"reaction": "Re_Ga(+2) + e⁻ → Re_Ga(+1)", "centre": "attractive", "energy_released_eV": {"HSE06": 1.19, "DD-r²SCAN": 1.38, "HISS": 1.77, "r²SCAN": 0.74}, "barrier_rests_on_an_extended_curve_in": "HSE06, DD-r²SCAN, HISS and r²SCAN", "barrier_on_the_curves_eV": {"r²SCAN": 0.04}, "Marcus's_barrier_eV": {"HSE06": 0.17, "DD-r²SCAN": 0.28, "HISS": 0.51, "r²SCAN": 0.02}, "emitted_light_eV": {"HSE06": 0.64, "DD-r²SCAN": 0.82, "HISS": 1.15, "r²SCAN": 0.25}, "its_width_at_0_K_eV": {"HSE06": 0.35, "DD-r²SCAN": 0.36, "HISS": 0.38}, "absorbed_light_that_frees_the_carrier_eV": {"HSE06": 1.77, "DD-r²SCAN": 1.99, "HISS": 2.41, "r²SCAN": 1.28}, "doubts_on_the_cross_section": "With the coupling at Re_Ga(+2) instead, HSE06 gives 1.4e-19 cm². An attractive centre often captures much faster through its hydrogen-like states.", "direct_multiphonon_cross_section_at_300_K_cm²": {"HSE06": 6e-17, "DD-r²SCAN": 4.8e-18, "HISS": 3.4e-20, "r²SCAN": 3.2e-15}, "its_range_among_the_hybrids_in_decades": 3.2, "in_HSE06": {"coupling_eV_per_u½Å": 0.0085, "coupling_taken_at": "Re_Ga(+1)", "Sommerfeld_factor_at_300_K": 15.0, "coefficient_at_300_K_cm³_per_s": 1.6e-09, "cross_section_cm²": {"150 K": 4.9e-17, "450 K": 9.4e-17}, "its_activation_energy_near_300_K_eV": 0.02}}, "hole_capture": {"reaction": "Re_Ga(+1) + h⁺ → Re_Ga(+2)", "centre": "repulsive", "energy_released_eV": {"HSE06": 2.03, "DD-r²SCAN": 2.31, "HISS": 2.29, "r²SCAN": 1.63}, "Marcus's_barrier_eV": {"HSE06": 0.95, "DD-r²SCAN": 1.28, "HISS": 1.1, "r²SCAN": 0.6}, "emitted_light_eV": {"HSE06": 1.44, "DD-r²SCAN": 1.71, "HISS": 1.65, "r²SCAN": 1.09}, "its_width_at_0_K_eV": {"HSE06": 0.38, "DD-r²SCAN": 0.39, "HISS": 0.4, "r²SCAN": 0.36}, "absorbed_light_that_frees_the_carrier_eV": {"HSE06": 2.57, "DD-r²SCAN": 2.87, "HISS": 2.91, "r²SCAN": 2.12}, "doubts_on_the_cross_section": "In HSE06 the capture releases over three times its relaxation energy, where one vibration gives far too little, and other routes usually take over. The coupling is that of one of several orbitals of nearly the same energy, so the carrier's own may differ.", "direct_multiphonon_cross_section_at_300_K_cm²": {"HSE06": "under 1e-24", "DD-r²SCAN": "under 1e-24", "HISS": "under 1e-24", "r²SCAN": 1.8e-23}, "in_HSE06": {"coupling_eV_per_u½Å": 0.0039, "coupling_taken_at": "Re_Ga(+2)", "Sommerfeld_factor_at_300_K": 0.0056}}, "agreement_between_methods": {"the_level_lies": {"in the gap's upper half": "HSE06, DD-r²SCAN, HISS and r²SCAN"}, "the_lower_barrier_on_the_curves_is": {"the electron's": "HSE06, DD-r²SCAN, HISS and r²SCAN"}, "the_electron's_capture_is": {"inverted": "HSE06, DD-r²SCAN, HISS and r²SCAN"}, "the_hole's_capture_is": {"inverted": "HSE06, DD-r²SCAN, HISS and r²SCAN"}, "range_of_λ_among_the_hybrids_as_percent_of_its_mean": 11}, "atoms_in_HSE06": {"orbital_that_takes_the_carrier": "By Löwdin's projections at x = 0.5 and one k-point, which can make like atoms differ, it has 68% on Re1 (mostly d), and 1% on the half of the atoms that is furthest from the defect.", "bonds_and_near_distances_that_change_most_Å_from_+2_to_+1": ["N4–Re1 1.939 → 2.043", "N2–Re1 1.910 → 1.995", "Ga1–N2 2.038 → 1.974", "N4–Ga4 2.027 → 1.967", "N2–Ga3 2.026 → 1.976", "N2–Ga2 2.026 → 1.977"], "columns": "atom | place at x = 0, in Å from the defect's middle | move to x = 1, in Å | moments at x = 0 and 1, in μB | Bader charges likewise", "nearest_atoms": ["Re1 | 0.00 0.00 0.00 | 0.00 -0.08 -0.09 | 1.34 0.72 | 2.02 1.73", "N1 | 1.58 -0.91 -0.57 | 0.08 -0.02 -0.01 | 0.07 0.04 | -1.53 -1.57", "N2 | 0.00 1.82 -0.57 | 0.00 0.03 -0.01 | 0.07 0.02 | -1.53 -1.57", "N3 | -1.58 -0.91 -0.57 | -0.08 -0.02 -0.01 | 0.07 0.04 | -1.53 -1.57", "N4 | 0.00 0.00 1.94 | 0.00 0.01 0.01 | 0.10 0.03 | -1.53 -1.57", "Ga1 | 0.00 1.86 -2.61 | 0.00 0.01 0.05 | 0.02 0.00 | 1.69 1.68", "Ga2 | 1.65 2.80 0.08 | -0.04 -0.02 0.00 | 0.02 0.01 | 1.69 1.69", "Ga3 | -1.65 2.80 0.08 | 0.04 -0.02 0.00 | 0.02 0.01 | 1.69 1.69", "Ga4 | 0.00 1.89 2.67 | 0.00 -0.04 -0.02 | 0.02 0.00 | 1.69 1.68"]}, "curves_in_HSE06": {"columns": "x | Q in u½Å | the cell's energy in eV above its own minimum, of Re_Ga(+2) | of Re_Ga(+1). Brackets mark a point that the curve leaves out, as one charge's electrons are changing their state there or before it, and a dash one that wasn't obtained.", "points": ["-2.32 | -4.76 | 2.620 | –", "-1.73 | -3.55 | 1.414 | –", "-1.15 | -2.36 | 0.607 | –", "-0.56 | -1.15 | 0.142 | (0.914)", "0.00 | 0.00 | 0.000 | 0.400", "0.25 | 0.51 | 0.028 | 0.232", "0.50 | 1.03 | 0.111 | 0.105", "0.75 | 1.54 | 0.249 | 0.026", "1.00 | 2.05 | 0.440 | 0.000", "1.58 | 3.23 | 1.082 | 0.145", "2.17 | 4.45 | 2.020 | 0.604", "2.77 | 5.69 | 3.254 | 1.399", "3.41 | 7.00 | 4.844 | 2.597"]}, "host_crystal": {"primitive_cell_Å": ["3.1839 0.0000 0.0000", "-1.5920 2.7574 0.0000", "0.0000 0.0000 5.1846"], "supercell_matrix": [[3, -1, 1], [-2, -3, 2], [1, -2, -2]], "nearest_image_Å": 12.6, "means_over_directions_in_r²SCAN": {"optical_permittivity": 5.43, "static_permittivity": 9.95, "mean_longitudinal_optical_phonon_meV": 91}, "masses_of_one_band_and_valley_in_HSE06": {"electron": {"density_of_states": 0.2, "harmonic_mean": 0.2}, "hole": {"density_of_states": 1.4, "harmonic_mean": 0.51}}}, "run_times": ["HSE06 relaxation and search for lower electronic states in our DFT code (156 atoms): 405 s on 32 vCPUs (AMD EPYC 9755).", "HSE06 relaxation and search for lower electronic states in our DFT code, 2 runs (156 atoms): 58 to 66 s each on one H100.", "HSE06 in our DFT code: both charges' relaxations, the points of both curves, and the searches for lower electronic states (156 atoms): 291 s on one H100.", "HSE06 relaxation of the perfect supercell, and band edges in the primitive cell, in our DFT code (156 atoms): 19 s on one H200.", "HSE06 electron–phonon couplings with the band edges in our DFT code (156 atoms): 260 s on one H100.", "DD-r²SCAN in our DFT code: both charges' relaxations, the points of both curves, and the searches for lower electronic states (156 atoms): 366 s on one H100.", "DD-r²SCAN relaxation of the perfect supercell, and band edges in the primitive cell, in our DFT code (156 atoms): 17 s on one H200.", "HISS in our DFT code: both charges' relaxations, the points of both curves, and the searches for lower electronic states (156 atoms): 347 s on one H100.", "HISS relaxation of the perfect supercell, and band edges in the primitive cell, in our DFT code (156 atoms): 28 s on one H200.", "r²SCAN in our DFT code: both charges' relaxations, the points of both curves, and the searches for lower electronic states (156 atoms): 1,067 s on 32 vCPUs (Intel Xeon).", "r²SCAN relaxation of the perfect supercell, and band edges in the primitive cell, in our DFT code (156 atoms): 12 s on one H200."]}